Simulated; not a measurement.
{"formula": "SrSO4", "space_group": "Pnma", "property": "the electronic and static permittivities, Born charges and optical vibrations at Γ", "method": {"name": "the dielectric response, starting from the crystal as relaxed in r²SCAN+rVV10", "program": "our DFT code", "run_in": "r²SCAN+rVV10", "as_run": ["Our DFT code calculated the response to a field by perturbation theory in r²SCAN, and the vibrations at Γ from displacements in r²SCAN+rVV10, for the relaxed crystal."], "by_quantity": ["birefringence: r²SCAN, of the electrons alone, at long wavelengths; in size", "electronic permittivity: r²SCAN", "refractive index: r²SCAN, of the electrons alone, at long wavelengths"], "in_general": "Perturbation theory gives the electronic permittivity and, except in most magnets, the Born charges. Where it can't take the ground state's functional, another stands in. Harmonic vibrations give the ions' part. Against measurements, r²SCAN's electronic permittivity was typically 5% off (HSE06's 2%), at worst 31% high or 66% low, and the top frequency 3%. Across 120 crystals, r²SCAN's static permittivity was typically 4% off below 20, and 21% above. Our DFT code gives the electrons' response and force constants. A repeat uses VASP. Our own scripts take slopes where runs give only forces or Berry phases, impose symmetry and sum rules, find the modes, and apply Gonze and Lee's formulas."}, "notes": ["Our DFT code calculated the response to a field by perturbation theory in r²SCAN, and the vibrations at Γ from displacements in r²SCAN+rVV10, for the relaxed crystal."], "structure": {"cell": {"a": 8.318, "b": 5.306, "c": 6.843}, "sites": [["Sr", "4c", 0.1833, 0.25, 0.1577], ["S", "4c", 0.0639, 0.25, 0.6849], ["O", "4c", 0.1977, 0.25, 0.543], ["O", "4c", 0.4063, 0.25, 0.9106], ["O", "8d", 0.0786, 0.0231, 0.812]], "relaxed_in": "r²SCAN+rVV10", "starting_structure": "a measured one from the Crystallography Open Database"}, "values": {"electronic_permittivity": "2.71 (in r²SCAN)", "static_permittivity": 15.1, "refractive_index": "1.646 (in r²SCAN)", "birefringence": "0.012 (in r²SCAN)", "lowest_optical_vibration_at_Γ_in_cm⁻¹": 26, "highest_vibration_at_Γ_without_the_longitudinal_shift_in_cm⁻¹": 1245, "highest_vibration_at_Γ_with_the_longitudinal_shift_in_cm⁻¹": 1264}, "notes_on_the_results": {"notes": ["Electronic permittivity ε∞, with the ions held: 2.74 along a, 2.70 along b and 2.69 along c, with a mean of 2.71. Well below the gap and above the vibrations, the mean gives a refractive index of 1.646, and the birefringence is 0.012.", "Born charges in e, as means over directions: Sr +2.63 (principal values +2.44, +2.54 and +2.91), S +3.49, O1 −1.49 (principal values −2.18, −1.18 and −1.12), O2 −1.49 (principal values −2.44, −1.05 and −1.00), O3 −1.56 (principal values −2.25, −1.26 and −1.18).", "Static permittivity, with the ions free and the cell held: 7.74 along a, 28.9 along b and 8.51 along c, with a mean of 15.1. Of the 12.3 that the ions add to the mean, 7.82 comes from the vibration at 49 cm⁻¹ (kinetic energy 66% O and 28% Sr) and 1.18 from that at 124 cm⁻¹ (57% O, 32% Sr and 12% S). The polar vibrations' mean frequency, weighted by what each adds and taken over inverse squares, is 59 cm⁻¹.", "Optical vibrations at Γ, without the longitudinal shift, run from 26 to 1245 cm⁻¹, and number 69. The lowest one's kinetic energy is 63% Sr and 37% O, and the highest one's 56% O and 44% S. With the field that a long polar wave brings, the highest frequency in any direction is 1264 cm⁻¹."]}, "run_times": {"this_calculation": ["Our DFT code, r²SCAN+rVV10 finite-difference Γ-point phonons with their ground state (24 atoms, 36 k-points): 9.1 min on 16 vCPUs (AMD EPYC).", "Our DFT code, r²SCAN DFPT permittivity and Born charges with their ground state (24 atoms, 36 k-points): 83 s on 16 vCPUs (AMD EPYC).", "Together these used 2.8 vCPU-hours."]}}